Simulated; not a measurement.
{"formula": "K2BeSnSe4", "space_group": "I-4", "property": "electric field gradients and quadrupole couplings", "method": {"name": "r²SCAN+rVV10", "program": "dft", "known_error": "In our tests on 74 crystals, 83 quadrupole couplings of various elements lay typically 10% from the measured ones, and within 25% four times in five, though small ones can be far off."}, "notes": ["The gradients are for atoms at rest. Vzz is the tensor's principal value of largest size. A coupling is the size of eQVzz/h, for the isotope's tabulated quadrupole moment Q (Stone, IAEA, INDC(NDS)-0833, 2021). A site's number counts its element's sites in the structure's order.", "Spin–orbit coupling is left out, which can move the gradients at and beside Sn. In our tests it moved some heavy elements' by next to nothing, and Bi's in Bi₂Se₃ by over half.", "The remaining notes are on the crystal's structure and ground state.", "The gap in r²SCAN+rVV10 is typically 20 to 30% too narrow, by our tests."], "values": {"sites": {"K1": {"Vzz_1e21_V_per_m2": 1.7, "asymmetry": 0.0, "Vzz_axis": "along c", "isotope": "39K", "quadrupole_coupling_size_MHz": 2.49, "highest_NQR_line_MHz": 1.24}, "K2": {"Vzz_1e21_V_per_m2": 1.26, "asymmetry": 0.0, "Vzz_axis": "along c", "isotope": "39K", "quadrupole_coupling_size_MHz": 1.84, "highest_NQR_line_MHz": 0.921}, "Be": {"Vzz_1e21_V_per_m2": 0.31, "asymmetry": 0.0, "isotope": "9Be", "quadrupole_coupling_size_MHz": 0.395, "highest_NQR_line_MHz": 0.198}, "Sn": {"Vzz_1e21_V_per_m2": 6.04, "asymmetry": 0.0}, "Se": {"Vzz_1e21_V_per_m2": 30.8, "asymmetry": 0.27}}}, "structure": {"cell": {"a": 7.242, "c": 8.482}, "sites": [["K", "2a", 0, 0, 0], ["K", "2c", 0, 0.5, 0.25], ["Be", "2b", 0, 0, 0.5], ["Sn", "2d", 0, 0.5, 0.75], ["Se", "8g", 0.159, 0.236, 0.6053]], "relaxed_in": "r²SCAN+rVV10", "starting_structure": "a calculated one from the Alexandria database"}, "ground_state": {"method": "r²SCAN+rVV10", "program": "dft", "energy_above_hull_meV_per_atom": 27, "magnetic_order": "none"}, "run_times": {"this_property": ["r²SCAN+rVV10 single point with electric field gradients (8 atoms, 192 k-points): 23 s on 4 vCPUs (Intel Xeon)."]}}